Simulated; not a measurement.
{"formula": "Rb2KNaBr4", "space_group": "P2/m", "property": "orbital make-up of the electronic states", "method": {"name": "r²SCAN+rVV10, with Löwdin's projections of the states", "program": "our DFT code", "known_error": "In our tests on 61 crystals, our DFT code and VASP agreed within 0.05 eV on a centre and 1 point on a share nine times in ten, but another choice of orbitals often changes a share by 10 to 60% of itself, and typically moves a centre by 0.1 eV, or by 0.3 for an early metal's d and 0.7 for a metal's p."}, "notes": ["Our DFT code projects the states on free atoms' orbitals, made orthogonal by Löwdin's method, and our own script averages over energy, so counts and shares are approximate.", "A shell's centre is the mean energy of the middle 80% of its filled states, over all its element's atoms, and its marks are the means around their 10% and 90% points. Its count includes its share of the bonds, so a formally empty shell has one too.", "Energies are from the valence-band top, and states are counted down to −17 eV. A shell may have gaps between its marks, so its centre is a mean and needn't be a level. Weight in a distant band can pull a mark far out, and the centre too.", "The shares of the highest filled and the lowest empty state are means over any states that are degenerate with them. Those within 0.3 eV can differ, since a flatter band nearby can outweigh that state.", "These states are calculated without spin–orbit coupling, which would split Br 4p and Rb 4p.", "The remaining notes are on the crystal's structure and ground state.", "The gap of a halide in r²SCAN+rVV10 is typically 25 to 35% too narrow, by our tests."], "caution": "Some of these results are doubtful; see the notes after them.", "structure": {"cell": {"a": 7.984, "b": 4.604, "c": 8.069, "beta": 109.13}, "sites": [["Rb", "1a", 0, 0, 0], ["Rb", "1e", 0.5, 0.5, 0], ["K", "1f", 0, 0.5, 0.5], ["Na", "1g", 0.5, 0, 0.5], ["Br", "2m", 0.2555, 0, 0.7272], ["Br", "2n", 0.2709, 0.5, 0.279]], "relaxed_in": "r²SCAN+rVV10", "starting_structure": "a calculated one from the Alexandria database"}, "values": {"filled_shells": {"Rb 4p": {"electrons_per_atom": 6.0, "centre_eV": -8.83, "lower_mark_eV": -9.0, "upper_mark_eV": -8.6}, "K 3p": {"electrons_per_atom": 6.0, "centre_eV": -11.29, "lower_mark_eV": -11.5, "upper_mark_eV": -11.2}, "Br 4p": {"electrons_per_atom": 5.8, "centre_eV": -0.52, "lower_mark_eV": -1.1, "upper_mark_eV": -0.2}}, "shares_within_0.3_eV_of_the_valence_band_top_percent": {"Br 4p": 98, "the rest": 2}, "shares_within_0.3_eV_of_the_conduction_band_bottom_percent": {"Br 4p": 2, "the rest": 98}, "shares_of_the_highest_filled_state_percent": {"Br 4p": 99, "the rest": 1}, "shares_of_the_lowest_empty_state_percent": {"the rest": 100}}, "ground_state": {"method": "r²SCAN+rVV10", "program": "our DFT code", "energy_above_hull_meV_per_atom": 26, "magnetic_order": "none"}, "notes_on_the_results": {"notes": ["The highest energy at which Rb 4p holds most of the states is −8.54 eV, and the next band begins 7.10 eV above that. The highest energy at which K 3p holds most of the states is −11.19 eV, and the next band begins 2.05 eV above that.", "The rest of the states lies in shells that aren't named, such as most elements' outer s, or in no orbital, as between the atoms. At the conduction-band bottom it is so large that the named shells are a poor description. Most metals' empty p shells aren't projected on, so their neighbours' counts and shares take in part of that weight."]}, "run_times": {"this_property": ["Our DFT code, r²SCAN+rVV10 single point with density of states (8 atoms, 96 k-points, 768-point k-mesh for the density of states): 32 s on 16 vCPUs (Intel Xeon)."]}}